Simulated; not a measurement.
{"formula": "RbAgVTe3", "space_group": "P2_1/m", "property": "magnetic ground state among collinear orders", "method": {"name": "r²SCAN+rVV10", "program": "dft", "known_error": "On metals of V to Ni other than oxides and halides in our tests, it told rightly whether a magnet has a net moment or is an antiferromagnet in 82 of 96, made strong magnets' net moments 14% too large on average, and gave moments to 13 of 22 that have no magnetic order. Its competing phases and elements may have used any of our builds. Put on one zero, their energies agreed within 0.13 meV per atom in nine of ten, but about one magnetic run in fifty ended in another state."}, "notes": ["The moments are spins alone, and a site's is that within a sphere whose radius is about 0.4 of its atom's shortest bond.", "A label such as Te1 counts that element's sites, in the structure's order.", "The values with spin–orbit coupling rest on a further run, with no atom moved and the spins started along c. All the others leave it out.", "Plain r²SCAN's moments in the antiferromagnetic metals that we tested were about right where the measured ones are large, but 1 to 2 μB too high where those are about 2 μB or less. Plain r²SCAN also gives moments, small or large, to many metals that have no magnetic order."], "caution": "Some of these results are doubtful; see the notes after them.", "structure": {"cell": {"a": 8.963, "b": 4.08, "c": 10.586, "beta": 113.45}, "sites": [["Rb", "2e", 0.2497, 0.25, 0.2735], ["Ag", "2e", 0.0689, 0.25, 0.6041], ["V", "2e", 0.6986, 0.25, 0.1664], ["Te", "2e", 0.116, 0.25, 0.8743], ["Te", "2e", 0.5312, 0.25, 0.8774], ["Te", "2e", 0.7286, 0.25, 0.4285]], "relaxed_in": "r²SCAN+rVV10", "starting_structure": "a calculated one from the Alexandria database"}, "values": {"magnetic_order": "antiferromagnetic", "kind_of_order_is_decided_in_this_method": true, "net_moment_μB_per_formula_unit": 0.0, "site_moments_μB": {"Ag": [0.03, -0.03], "V": [1.76, -1.76], "Te1": [0.12, -0.12], "Te2": [0.18, -0.18], "Te3": [0.1, -0.1]}, "with_spin_orbit": {"sizes_of_spin_moments_μB": {"V": 1.8, "Te": 0.13}}, "without_it_on_the_same_k_points": {"sizes_of_spin_moments_μB": {"V": 1.77, "Te": 0.14}}, "list_of_orders": [{"order": "the ground state's order (spins opposed in none of the V–V pairs at 4.07 Å, none at 4.39 Å, all at 7.30 Å and none at 7.76 Å)", "energy_meV_per_magnetic_atom": -17.5}, {"order": "spins opposed in none of the V–V pairs at 4.07 Å, none at 4.39 Å, all at 7.30 Å and all at 7.76 Å", "energy_meV_per_magnetic_atom": -17.1}, {"order": "parallel spins", "energy_meV_per_magnetic_atom": 0}, {"order": "spins opposed in none of the V–V pairs at 4.07 Å, none at 4.39 Å, none at 7.30 Å and all at 7.76 Å", "energy_meV_per_magnetic_atom": 1.9}, {"order": "spins opposed in all of the V–V pairs at 4.07 Å, half at 4.39 Å, half at 7.30 Å and half at 7.76 Å", "energy_meV_per_magnetic_atom": 79}]}, "ground_state": {"method": "r²SCAN+rVV10", "program": "dft", "energy_above_hull_meV_per_atom": 53}, "notes_on_the_results": {"notes": ["By their coarse meshes of k-points, the list's energies can be several meV off.", "Spins are parallel out to 7.25 Å, and opposed in all of the V–V pairs at 7.27 Å and in none at 7.81 Å. The spins form (001) layers 3.2 to 6.5 Å apart, two up and two down.", "This is the lowest state found from ten collinear starts. The list's distances and energies, per V, are from rougher runs with fewer k-points, on the structure relaxed from parallel spins. With the two compared states relaxed and with the full k-points, this state lies 17.1 meV per V below parallel spins. The list leaves out further states, from +27 up."]}}